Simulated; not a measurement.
{"formula": "Na2CeSnBr8", "space_group": "P2/m", "property": "plasma frequency and Fermi velocity", "method": {"name": "r²SCAN+rVV10", "program": "The DFT code and BoltzTraP2 26.3.1", "known_error": "In our tests on 28 metals, its plasma frequencies missed the measured ones by 13% in the median and were mostly too high, most of all in the magnets Fe and FeSn, at 1.7 and 2.6 times the measured."}, "notes": ["BoltzTraP2 interpolated the bands from 3200 irreducible k-points. The sums over the Fermi surface are at 300 K, without spin–orbit coupling. The plasma frequency is Drude's, unscreened. All electrons are taken to have one mean free path λ, which isn't calculated. Correlations that make electrons heavier are left out.", "These are the figures of the magnetic order that is given, and can change much with that order.", "Where Ce's 4f states lie at the Fermi level, their correlation can make the real velocity and plasma frequency far lower.", "The remaining notes are on the crystal's structure and ground state.", "r²SCAN leaves the 4f electron of trivalent Ce at the Fermi level, which can make an insulator a metal. A partly filled 4f shell has several states in r²SCAN, and a calculation can end in one that is up to 0.1 eV per atom above the lowest.", "Without a U, r²SCAN+rVV10 can turn an insulating oxide or halide with moments into a metal.", "r²SCAN+rVV10 can give a metal moments that are too large, or that the real one lacks, and can choose the wrong order."], "caution": "Some of these results are doubtful; see the notes after them.", "values": {"plasma_frequency_eV": 1.26, "rms_fermi_velocity_1e5_m_per_s": 1.43, "resistivity_times_mean_free_path_1e-16_ohm_m2": 75.1, "lowest_plasma_frequency_eV": 0.16, "highest_plasma_frequency_eV": 2.0, "resistivity_times_mean_free_path_along_best_axis_1e-16_ohm_m2": 30.6, "resistivity_times_mean_free_path_along_worst_axis_1e-16_ohm_m2": null, "spin_polarisation_of_current_percent": -15}, "structure": {"cell": {"a": 6.502, "b": 8.694, "c": 6.857, "beta": 92.78}, "sites": [["Na", "2i", 0, 0.2515, 0], ["Ce", "1g", 0.5, 0, 0.5], ["Sn", "1h", 0.5, 0.5, 0.5], ["Br", "2m", 0.245, 0, 0.1566], ["Br", "2n", 0.2386, 0.5, 0.1702], ["Br", "4o", 0.2635, 0.2516, 0.6537]], "relaxed_in": "r²SCAN+rVV10", "starting_structure": "a calculated one from the Alexandria database"}, "ground_state": {"method": "r²SCAN+rVV10", "program": "dft", "energy_above_hull_meV_per_atom": 82, "magnetic_order": "ferromagnetic", "kind_of_order_is_decided_in_this_method": false}, "notes_on_the_results": {"notes": ["The plasma frequency is 2.00 eV along [101], 0.87 along b and 0.16 at 3° from [10−1], with a root mean square of 1.26.", "The resistivity times λ is 30.6 × 10⁻¹⁶ Ω m² along [101], 147 along b and 2100 at 3° from [10−1], with a harmonic mean of 75.1. A product of over 999 isn't given as a value, since it is only rough, and the k-mesh's noise can make it far too low.", "The mean plasma frequency is 0.82 eV for the majority spin and 0.96 eV for the minority spin, which add in squares. In these sums the two spins have 0.82 and 0.15 states per eV and atom, with root-mean-square velocities of 1.01 and 2.79 × 10⁵ m/s. With one relaxation time, the current's spin polarisation is 15%, in favour of the minority spin.", "A plasma frequency under 0.2 eV may be mostly the k-mesh's noise.", "The remaining notes are on the crystal's structure and ground state.", "The magnetic order is undecided, since the lowest states are too close to rank with confidence.", "The ground state's Fermi level lies about 0.3 eV below a gap of about 0.6 eV, with 1 hole between them for every 12 atoms.", "Spin–orbit coupling takes the ground state's density of states at the Fermi level from 0.71 to 0.31 per eV per atom. So large a change may come from a sharp peak, and is then unreliable."]}, "run_times": {"this_property": ["r²SCAN+rVV10 single point with band energies, 14 runs (12 atoms, 240 k-points, spin-polarised): from 12 min (bands at 320 k-points) to 25 min (bands at 640 k-points) on 16 vCPUs (Intel Xeon), summing to 3.9 h.", "BoltzTraP2, band interpolation and Boltzmann transport, 4 runs (12 atoms, 3 bands): from 2 s (65 irreducible k-points) to 5 s (1,146 irreducible k-points) on 4 vCPUs (AMD EPYC), summing to 11 s.", "BoltzTraP2, band interpolation and Boltzmann transport (12 atoms, 3 bands, 3,200 irreducible k-points): 23 s on 32 vCPUs (Intel Xeon).", "Together these used 63 vCPU-hours."]}}